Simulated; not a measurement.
{"material": "amorphous Si₆₁Zr₃₉ oxide", "nominal_atomic_percent": {"O": 66.67, "Si": 20.33, "Zr": 13.0}, "how_its_cells_were_made": "The learned potential PET-MAD-S 1.6 cooled 6 melts of about 100 atoms (starting temperature 3700 to 4200 K) at 82 to 93 K/ps, with its pressure corrected to DFT's, to 45% of their starting temperature, and then to 300 K in a few ps. VASP, in r²SCAN+rVV10 without spin, then relaxed each glass's atoms and volume at 0 K. Springs kept the hot anions from pairing. So fast a quench leaves more disorder than a real glass has, and the composition may really crystallise or unmix.", "cell": "Number 2 of 6. One cell's values scatter about the glass's.", "atoms_in_the_cell": {"O": 66, "Si": 20, "Zr": 13}, "structure": {"method": "A learned potential's quench, last relaxed in r²SCAN+rVV10 by our DFT code.", "cubic_cell_side_angstrom": 11.262, "positions_angstrom": {"O": [[2.67, 8.8, 0.94], [6.45, 8.74, 7.65], [4.83, 3.38, 7.48], [4.63, 5.97, 7.32], [2.35, 2.96, 5.53], [4.24, 7.22, 4.44], [4.13, 11.02, 1.95], [3.44, 2.06, 3.34], [10.92, 9.01, 5.78], [6.35, 0.72, 0.77], [9.1, 4.94, 9.64], [9.72, 7.13, 4.32], [0.38, 10.48, 3.36], [9.22, 4.23, 4.33], [6.8, 5.13, 8.29], [5.03, 9.43, 11.09], [4.25, 4.35, 4.48], [10.34, 1.8, 3.44], [1.79, 7.22, 8.29], [1.74, 2.6, 8.02], [0.12, 9.08, 9.48], [3.77, 9.23, 6.24], [7.32, 6.91, 10.28], [10.15, 10.11, 0.34], [2.66, 9.88, 9.84], [6.46, 4.5, 5.76], [8.71, 8.0, 6.65], [9.72, 7.65, 11.07], [8.59, 10.56, 3.09], [8.23, 6.53, 1.65], [6.65, 7.58, 5.22], [1.63, 10.15, 7.46], [8.76, 9.4, 9.39], [9.26, 3.82, 1.68], [9.02, 2.45, 7.36], [7.39, 10.05, 5.47], [10.68, 2.68, 9.93], [2.31, 4.75, 0.76], [0.53, 3.11, 1.54], [11.17, 3.42, 6.48], [6.23, 3.06, 3.39], [6.22, 5.76, 3.46], [7.47, 8.92, 0.51], [10.01, 1.53, 0.93], [3.83, 7.46, 10.11], [3.85, 0.39, 7.7], [8.01, 1.25, 4.86], [0.06, 5.63, 2.18], [5.88, 8.39, 2.78], [10.92, 6.55, 6.65], [10.74, 0.84, 6.21], [1.1, 0.19, 1.16], [2.51, 9.12, 3.93], [7.92, 1.78, 10.21], [1.99, 7.27, 5.66], [6.19, 0.05, 3.36], [5.19, 1.9, 9.95], [0.65, 0.36, 9.35], [1.94, 4.31, 3.37], [1.88, 5.08, 7.13], [2.42, 0.1, 5.45], [6.5, 11.02, 9.52], [2.53, 2.35, 10.72], [3.68, 4.36, 9.84], [7.06, 4.32, 10.86], [4.47, 3.18, 1.04]], "Si": [[6.49, 1.08, 10.42], [3.09, 10.64, 6.72], [5.7, 4.73, 7.18], [10.01, 9.08, 10.35], [8.2, 7.46, 0.37], [10.29, 2.66, 2.1], [3.34, 3.69, 0.04], [7.53, 5.35, 9.7], [1.49, 3.55, 6.73], [3.02, 3.38, 4.14], [7.28, 8.63, 6.26], [7.54, 11.11, 4.25], [3.52, 8.88, 10.83], [5.85, 4.38, 4.24], [3.16, 8.21, 5.08], [5.77, 7.26, 3.93], [1.27, 10.12, 9.06], [10.05, 7.67, 5.81], [1.24, 4.58, 1.96], [1.23, 6.61, 6.91]], "Zr": [[6.8, 9.14, 9.55], [0.73, 1.55, 11.05], [9.4, 2.54, 5.36], [3.81, 2.18, 8.62], [2.36, 10.23, 2.28], [8.84, 3.36, 10.88], [10.74, 1.98, 8.0], [9.47, 5.69, 3.01], [10.23, 11.02, 2.06], [5.14, 1.76, 2.32], [0.53, 10.68, 5.35], [6.0, 9.98, 1.64], [3.37, 6.09, 8.8]]}}, "density": {"method": "The volume that VASP's r²SCAN+rVV10 gave after the learned potential's quench.", "known_error": "It was 4% from the measured density (root mean square) in 45 oxide glasses and dense films.", "g_per_cm3": 3.26}, "thermal_conductivity": {"method": "Calculated by the harmonic theory of Allen and Feldman, in r²SCAN+rVV10 without spin, by our plane-wave PAW DFT code. That relaxed the cell's atoms again at its volume, to 0.003 eV/Å, and found its force constants by perturbation theory, at 500 eV and Γ. They were interpolated to 4×4×4 wavevectors, with the long-ranged forces of the Born charges. A mode's diffusivity sums its couplings to the others by the heat flux, and we gave that sum's delta function a Gaussian's standard deviation of 1.3 meV, which is four spacings of the lower half of the modes. The modes have Bose–Einstein statistics, and the structure is frozen at every temperature. Anharmonicity, the long free paths of sound waves, any electrons' heat and a film's interfaces are left out.", "known_error": "It usually reads low, and it failed its check on films. For about 55 bulk oxide glasses at room temperature, it gave a median 0.8 of the measured value, and 0.65 to 1.1 for eight in ten. About a quarter of those were measured as diffusivities, which we multiplied by our own heat capacities. For 19 oxide and nitride films the median was 0.8 too, but that range was 0.5 to 1.6, and it predicted the changes between one laboratory's films no better than assuming none. In–Zn and In–Ga–Zn oxides read 0.45 to 0.75, and no oxide of Hf or Zr could be checked. Other temperatures are nearly unchecked, and the cold values can be much lower still, as Si₃N₄'s was at 100 K.", "cautions": ["Some of these results are doubtful; see the notes after them."], "at_300_k_w_per_m_k": 0.686, "along_x_y_and_z_at_300_k_w_per_m_k": [0.656, 0.665, 0.738], "by_temperature_w_per_m_k": {"100 K": 0.383, "150 K": 0.504, "200 K": 0.584, "250 K": 0.642, "300 K": 0.686, "400 K": 0.746, "500 K": 0.785, "600 K": 0.81}, "notes_on_the_results": {"cautions": ["In this cell, some interpolated modes away from Γ are imaginary, and are left out."]}}, "dielectric_response": {"method": "Perturbation theory in r²SCAN+rVV10 by our DFT code, on a shifted 2×2×2 mesh, with the ions' part from the harmonic modes at Γ. One soft mode can dominate that part in a cell.", "known_error": "These weren't themselves checked against measurements. In 356 oxide cells both constants were a median 2% above those of a method in VASP, whose static constant erred by about 25% against measured oxides. That one was 1.6 to 1.8 times too high for five of nine films with much La or Zr, and only 0.4 to 0.6 of the four highest measured constants, those of Nb₂O₅, SrTa₂O₆, LaLuO₃ and a bismuth borate.", "electronic_dielectric_constant": 2.88, "static_dielectric_constant": 8.59, "mean_born_charges_e": {"O": -1.94, "Si": 3.46, "Zr": 4.55}}, "run_times": ["r²SCAN+rVV10 relaxation, perturbation theory with a field and Allen–Feldman sums in our DFT code (99 atoms): 496 s on 16 vCPUs (AMD EPYC)."]}